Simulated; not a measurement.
{"film": "amorphous CaMgSi₂O₆", "guest": "Be", "method": "Plane-wave PAW DFT in our DFT code, at Γ, in fixed periodic cells with one added atom of the guest. Many starts were proposed by a learned potential, and r²SCAN found every structure here, with a cutoff of 330 eV, coarse grids and a held total spin. Energies are single points at those structures, with a free spin and the program's search for lower electronic states, in r²SCAN, r²SCAN+rVV10 and PBEsol at 570 eV, and in HSE06 and DD-PBE0 at 510 eV. (The cutoffs are smooth, and the program's warnings quote their upper ends, 10% higher.) Another method may prefer another site, spin or path than r²SCAN's. DD-PBE0 is PBE0 with 1/ε∞ of exact exchange, here 0.38. A full shell with a wide gap was tested for a magnetic state only in r²SCAN. There is no spin–orbit coupling, and no thermal or zero-point term. A cell's highest filled and lowest empty Kohn–Sham levels are given where they lie at the guest, shifted for its images, which can put them outside the gap.", "cells": "The film is modelled by 6 periodic cells, with no surface, which were chosen from 8 for a low energy, a wide gap and few dangling bonds. First the learned potential PET-MAD-S 1.6 quenched them from the melt at a median rate of about 70 K/ps, with springs to keep hot anions from pairing. r²SCAN, in an earlier build of our DFT code, then aged each by keeping whichever of over 100 local disturbances lowered it, and r²SCAN+rVV10 relaxed it to zero stress. This record uses 2 of them.", "check_against_measurements": "We found no measured energy of solution or charge level to check these against. Ten ions' bonds in silica, two silicate glasses and As₂Se₃ were a mean of 3.7% from those in X-ray absorption, and mostly too long, which missed our mark of 3%. The measured ions have compensating charges nearby, which these lack, and six are in a glass of another composition.", "known_errors": "Cells scatter by a median 0.14 eV, and in 10 trials another seed's first search moved the stablest energy by a mean of 0.15 eV (each about 6% of a typical one), and at worst by 0.65 eV. In cells four times as large, 9 energies at charge +1 moved by a mean of 0.02 eV (about 1%), 16 at +2 by 0.10 eV (2%), and 10 at higher charges by 0.25 eV (5%), and at worst by 0.53 eV. About a tenth of charged sites have a potential that is centred away from the guest, and can be further off. VASP's r²SCAN, at the same structures, differed from 21 energies of solution by a mean of 0.04 eV (1.5%). A search twice as hard found a site over 0.1 eV lower for 16 of 81 charges, and ended that much higher for 3. Real films have rarer and deeper sites, and other defects, than a few small cells do, and their density may differ.", "film_alone": {"atoms_in_a_cell": {"Ca": 11, "Mg": 11, "O": 66, "Si": 22}, "density_g_per_cm3": 2.88, "r²SCAN_permittivity_at_Γ_as_a_median_of_three_cells": {"static": 7.91, "optical": 2.63}, "gap_at_Γ_eV": {"r²SCAN": 4.8, "r²SCAN+rVV10": 4.7, "PBEsol": 4.13, "HSE06": 5.9, "DD-PBE0": 7.95}}, "definitions": "An energy of solution is that of moving one atom from its own crystal (hcp Be, relaxed in each semilocal method on a dense mesh), or from the vacuum, to the lowest site found in a cell. Any electrons go to or from the middle of that method's gap. A real contact sets another Fermi level, and each eV higher adds the charge × 1 eV, so a negative energy needn't mean that the metal dissolves. A charge is the whole cell's, and needn't be the guest's oxidation state. Its images are corrected by Kumagai and Oba's scheme. Charges from 0 to +2 were tried. A learned potential relaxed over 100 starts in a cell, in its voids and its bonds, and at each charge r²SCAN relaxed the lowest few and some others. In cell 1 r²SCAN also started from low sites found there for Ga, Ge and Ta. In cell 2 r²SCAN also started from low sites found there for Ta, Ge and Ga. The guest replaces no atom, so a slow reaction with the film could end lower. A charge has values only if r²SCAN leaves no loose electron, hole or spin in the film in at least half of the cells, though the film's own bonds may take up or give a pair of electrons. A level under 0 or over the gap lies in a band. Two of the film's atoms count as bonded up to 0.33 Å over their covalent radii's sum, unless both are Si, Ge, B or P and they share two or more N, O or C neighbours. A bond is listed as broken or made only if their distance also changes by over 0.5 Å, and a metal's contacts with metals, Si or Ge aren't listed.", "stablest_charge_at_mid-gap": {"r²SCAN": "+2", "r²SCAN+rVV10": "+2", "PBEsol": "+2", "HSE06": "+2", "DD-PBE0": "+2"}, "its_mean_energy_of_solution_eV": {"from_its_crystal": {"r²SCAN": -3.28, "r²SCAN+rVV10": -3.4, "PBEsol": -3.15}, "from_the_free_atom": {"r²SCAN": -7.07, "r²SCAN+rVV10": -7.28, "PBEsol": -7.13, "HSE06": -7.52, "DD-PBE0": -8.09}}, "mean_charge_levels_over_the_valence_edge_eV": {"r²SCAN": {"+2/0": 3.81}, "r²SCAN+rVV10": {"+2/0": 3.78}, "PBEsol": {"+2/0": 3.39}, "HSE06": {"+2/0": 4.71}, "DD-PBE0": {"+2/0": 6.04}}, "methods_agree_on": {"the_stablest_charge": true, "the_sign_from_its_crystal": true, "the_sign_from_the_free_atom": true}, "by_charge": {"0": {"mean_from_its_crystal_eV": {"r²SCAN": -0.45, "r²SCAN+rVV10": -0.54, "PBEsol": -0.51}, "mean_from_the_free_atom_eV": {"r²SCAN": -4.25, "r²SCAN+rVV10": -4.42, "PBEsol": -4.49, "HSE06": -4.01, "DD-PBE0": -3.96}, "r²SCAN_lowest_sites": {"cell 1": {"from_its_crystal_eV": 0.15, "film's_bonds_changed": {"broken": {"Si–O": 2}, "made": {"Si–O": 1}}, "neighbours_Å": "O 1.53, O 1.55, O 1.63, O 1.73", "guest's_Bader_charge_e": 1.76, "cell's_moment_μB": 0, "highest_filled_level": {"over_the_film's_valence_edge_eV": 1.45, "share_on_the_guest": 0.01}, "atoms_within_3.6_Å_of_the_guest_xyz": "O 0.89 0.72 -1.01; O -1.24 -0.63 -0.68; O 0.60 -1.03 1.11; O -0.78 0.93 1.23; Si -0.45 -0.25 2.37; Mg -2.15 1.31 -0.29; Si -1.64 -2.09 -1.13; Si 1.99 1.87 -1.01; Si 2.13 -1.50 1.38; O -1.12 2.95 -0.69; O 2.79 -1.81 -0.10; O -1.50 -1.75 2.42; O -1.25 -3.17 0.14; Ca 0.14 3.23 1.27; O -2.28 1.12 -2.38; Mg -0.47 2.42 -2.54; O 2.14 2.80 0.29; O 3.03 -0.28 1.85"}, "cell 2": {"from_its_crystal_eV": -1.06, "film's_bonds_changed": {"broken": {"Ca–O": 17, "Mg–O": 15, "Si–O": 10}, "made": {"Ca–O": 18, "Mg–O": 21, "Si–O": 7, "Si–Si": 1}}, "neighbours_Å": "O 1.65, O 1.65, O 1.74, O 1.78", "guest's_Bader_charge_e": 1.78, "cell's_moment_μB": 0, "atoms_within_3.6_Å_of_the_guest_xyz": "O -0.53 -0.98 -1.22; O -0.92 0.45 1.30; O 1.17 -1.00 0.79; O 0.23 1.31 -1.19; O 2.51 1.24 0.30; Si 0.74 -1.75 2.17; Mg 0.72 -0.02 -2.81; Si -1.93 -1.68 -1.43; O 2.35 -0.84 -1.83; Mg 3.06 -0.67 0.08; Si -0.75 2.23 -2.09; Si -1.23 1.33 2.64; O -0.77 -2.30 2.17; O -2.65 -1.96 -0.01; Mg -2.42 -1.15 2.04; Ca 2.14 1.22 2.53"}}}, "+2": {"mean_from_its_crystal_eV": {"r²SCAN": -3.28, "r²SCAN+rVV10": -3.4, "PBEsol": -3.15}, "mean_from_the_free_atom_eV": {"r²SCAN": -7.07, "r²SCAN+rVV10": -7.28, "PBEsol": -7.13, "HSE06": -7.52, "DD-PBE0": -8.09}, "r²SCAN_lowest_sites": {"cell 1": {"from_its_crystal_eV": -3.04, "charge_correction_in_that_eV": 0.78, "film's_bonds_changed": {"broken": {"Ca–O": 21, "Mg–O": 15, "Si–O": 3}, "made": {"Ca–O": 19, "Mg–O": 15, "Si–O": 3}}, "neighbours_Å": "O 1.55, O 1.61, O 1.71, O 1.77", "guest's_Bader_charge_e": 1.77, "cell's_moment_μB": 0, "atoms_within_3.6_Å_of_the_guest_xyz": "O -1.32 -0.04 -0.82; O 0.34 -1.01 1.20; O 1.27 -0.33 -1.11; O 0.65 1.62 0.30; Si 1.93 1.09 -0.61; Si 0.17 -2.65 1.16; Si -2.62 0.78 -1.34; Ca -0.03 -0.27 -3.12; Mg 1.09 1.83 2.34; O -1.41 0.95 2.68; O -1.09 -3.02 0.22; Mg -0.29 -0.79 3.11; Ca 2.90 -1.55 0.22; O 3.21 0.93 0.35; Mg -2.82 -1.83 -0.07; O -3.29 -0.24 1.05; O 2.28 1.95 -1.96"}, "cell 2": {"from_its_crystal_eV": -3.51, "charge_correction_in_that_eV": 0.59, "film's_bonds_changed": {"broken": {"Ca–O": 10, "Mg–O": 7, "Si–O": 2}, "made": {"Ca–O": 9, "Mg–O": 8, "Si–O": 1}}, "neighbours_Å": "O 1.53, O 1.59, O 1.68, O 1.72", "guest's_Bader_charge_e": 1.76, "cell's_moment_μB": 0, "atoms_within_3.6_Å_of_the_guest_xyz": "O -0.85 -1.06 -0.71; O -0.76 0.56 1.28; O 0.92 0.94 -1.04; O 1.46 -0.76 0.50; Si 2.20 -0.04 -0.81; Si -2.40 0.66 1.16; Si -0.82 -2.67 -0.73; Mg 0.59 0.77 2.81; Si 1.68 -1.62 1.87; O 0.22 -2.15 2.24; O -2.98 0.88 -0.33; Ca -2.05 -0.39 -2.53; O 0.70 -3.23 -0.85; Ca 0.88 3.23 -0.73; O 2.65 -1.11 -1.88; O 3.48 0.79 -0.19"}}}}, "charges_with_no_value": {"+1": "In r²SCAN an electron lies in the film, away from the guest, in most or all of the cells."}, "run_times": ["the guest's starting places, by geometry alone, 2 runs: 13 to 14 s each on 4 vCPUs (AMD EPYC 9755).", "relaxations with a learned potential, and not DFT, 12 runs (111 atoms): 5 to 26 s each on one shared H100.", "relaxations at each charge, in r²SCAN at the searches' cutoff, in our DFT code, 2 runs (111 atoms): 44 to 62 s each on one H100.", "relaxations at each charge, in r²SCAN at the searches' cutoff, in our DFT code, 8 runs (111 atoms): 82 to 799 s each on 4 vCPUs (AMD EPYC 9755).", "relaxations of the film with the guest taken out, in r²SCAN at the searches' cutoff, in our DFT code, 5 runs (110 atoms): 241 to 551 s each on 4 vCPUs (AMD EPYC 9755).", "single points in r²SCAN, with the search for lower states, in our DFT code, 5 runs (110 atoms): 47 to 157 s each on 8 vCPUs (AMD EPYC 9755).", "single points in r²SCAN, then r²SCAN+rVV10, then PBEsol, with the search for lower states, in our DFT code, 8 runs (110 to 111 atoms): 50 to 291 s each on 8 vCPUs (AMD EPYC, AMD EPYC 9755, Intel Xeon).", "single points in HSE06, then DD-PBE0, with the search for lower states, in our DFT code, 2 runs (110 atoms): 20 to 23 s each on one H200.", "single points in HSE06, then DD-PBE0, with the search for lower states, in our DFT code, 6 runs (111 atoms): 15 to 33 s each on one H100.", "the free atom in r²SCAN, in our DFT code (1 atoms): 161 s on 8 vCPUs (AMD EPYC).", "the free atom in r²SCAN+rVV10, in our DFT code (1 atoms): 165 s on 8 vCPUs (AMD EPYC).", "the free atom in PBEsol, in our DFT code (1 atoms): 28 s on 8 vCPUs (AMD EPYC).", "the free atom in HSE06, in our DFT code (1 atoms): 61 s on 8 vCPUs (AMD EPYC).", "the free atom in DD-PBE0, in our DFT code (1 atoms): 54 s on 8 vCPUs (AMD EPYC 9755).", "the guest's own crystal, relaxed in r²SCAN, in our DFT code (2 atoms): 19 s on 8 vCPUs (AMD EPYC).", "the guest's own crystal, relaxed in r²SCAN+rVV10, in our DFT code (2 atoms): 23 s on 8 vCPUs (AMD EPYC).", "the guest's own crystal, relaxed in PBEsol, in our DFT code (2 atoms): 16 s on 8 vCPUs (AMD EPYC)."]}